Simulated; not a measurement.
{"formula": "YScSe3", "space_group": "C2/m", "property": "point defect", "of": {"defect": "Sc vacancy", "site": ["Sc", "2d", 0, 0.5, 0.5]}, "method": {"name": "HSE06 supercell at one k-point, with the atoms held where r²SCAN+rVV10 left them after a search in PBEsol, and corrected for its size", "program": "VASP 6.6.1, with our DFT code for the band gap and the permittivities, and pydefect 0.10.1 for the correction", "known_error": "This sort of defect wasn't checked systematically, but donors' levels deeper than 0.1 eV were 0.3 eV from measured ones on average, and anion vacancies' 0.5 eV; it binds localised holes less deeply than our study in r²SCAN, by up to 2 eV in the widest gaps."}, "notes": ["Charges from +3 to −3 were calculated, in a supercell of 50 atoms whose images lie 11.0 Å apart. There, at one mean-value k-point, away from Γ, VASP relaxed 45 defect structures with PBEsol, and then, with r²SCAN+rVV10, the best at each charge that the defect held. A relaxation stops, often at its first step in the second functional, once it is predicted to gain under 4 meV more in the first or 8 meV in the second, and that gain is counted. One that runs out of steps may have up to 50 meV left. The size correction (after Kumagai and Oba) uses a static permittivity of 18 to 26 by axis. Of two sites it is on the one that is lowest at a charge of −3, by 0.70 eV in PBEsol. Its other charges were started only there, and on another site its levels may differ.", "VASP then ran HSE06 on six of the defect's structures and on the perfect cell, with the atoms held. Those are the states that were stable in r²SCAN or might become so, and the hybrid hasn't tested any other charge. The valence-band top is the perfect cell's highest level, moved by r²SCAN's step from its k-point to the true top, and the gap of 1.4 eV is HSE06's by our DFT code.", "At a charge of −1 or above, the vacancy's holes can bond the anions around it in many ways. So further starting structures brought those anions together, or moved one towards the empty site. The most promising new structures, if any, were also relaxed in r²SCAN+rVV10, and count where it finds them clearly lower. A still lower one isn't ruled out.", "Only the nearest neighbours are listed, so longer bonds may be left out."], "caution": "Some of these results are doubtful; see the notes after them.", "values": {"host_band_gap_eV": 1.44, "stable_charges": [1, -3], "further_charges_may_be_stable": true, "transition_levels": [{"charges": "+1/-3", "above_valence_band_eV": 0.36, "below_conduction_band_eV": 1.08}]}, "structure": {"cell": {"a": 6.822, "b": 12.063, "c": 6.68, "beta": 109.79}, "sites": [["Y", "4g", 0, 0.3318, 0], ["Sc", "2a", 0, 0, 0], ["Sc", "2d", 0, 0.5, 0.5], ["Se", "4i", 0.25, 0, 0.743], ["Se", "8j", 0.244, 0.156, 0.2535]], "relaxed_in": "r²SCAN+rVV10", "starting_structure": "a calculated one from the Alexandria database"}, "ground_state": {"method": "r²SCAN+rVV10", "program": "our DFT code", "energy_above_hull_meV_per_atom": 25, "magnetic_order": "none"}, "notes_on_the_results": {"notes": ["As the Fermi level rises through the gap, the defect's charge goes from +1 to −3. (+1/−3) lies 0.36 eV above the valence-band top and 1.08 eV below the conduction-band bottom. It takes more than one electron at once (negative U), and there the charge 0 lies 0.20 eV higher, −1 lies 0.02 eV higher and −2 lies 0.23 eV higher.", "Counting from the valence-band top, the study from r²SCAN+rVV10's energies, in the same gap, has (+1/−2) at 0.20 eV; (−2/−3) at 0.30 eV. That study's energy at a charge of −2 isn't plain r²SCAN's, whose self-interaction tends to spread a carrier. The trapped hole's energy is taken from its orbital, as calculated in the same structure without that carrier.", "At a charge of −3, its 6 nearest Se (at first 2.72 Å away) move about 0.1 Å outwards. At a charge of +1, one Se atom nearby moves 2.2 Å, into the empty site, and then has 2 Se at 2.37 to 2.43 Å.", "With self-interaction taken out, the study in r²SCAN traps a hole 0.30 eV from the valence-band top, at a charge of −2. Methods can differ by half an eV or more on such a carrier, even on one structure.", "The study in r²SCAN has these doubts, which the hybrid hasn't tested. With the Fermi level at the valence-band top, Y on Sc's site and a distant vacancy of Y together cost 0.7 eV less, so there this vacancy may turn into such a pair.", "The remaining notes are on the crystal's structure and ground state.", "At its size, the gap in r²SCAN+rVV10 is typically 20 to 40% too narrow, by our tests, and can be under half the real one."]}, "run_times": {"this_property": ["Our DFT code, r²SCAN single point, 2 runs (10 atoms): 8 s (36 k-points) and 21 s (180 k-points) on 4 vCPUs (AMD EPYC).", "Our DFT code, r²SCAN single point with band energies, 3 runs (10 atoms): from 12 s (80 k-points, bands at 4 k-points) to 25 s (36 k-points, bands at 68 k-points) on 4 vCPUs (AMD EPYC), summing to 50 s.", "Our DFT code, HSE06 single point (10 atoms, 4×4×4 k-mesh): 78 s on 16 vCPUs (AMD EPYC).", "Our DFT code, r²SCAN DFPT Γ-point phonons, permittivity and Born charges with their ground state (10 atoms, 4×4×4 k-mesh, further k-points of its own for the field's response): 65 s on 16 vCPUs (AMD EPYC).", "pydefect, finite-size charge corrections, 62 runs: 2 to 6 s each on 4 vCPUs, summing to 2.4 min.", "Its runs, timed or not, include those on the perfect crystal, and the semilocal search for the defect's structures."]}}